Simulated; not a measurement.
{"material": "amorphous Al₀.₉Si₀.₁O₁.₅₅ on GaN", "family": "amorphous insulators on GaN and silicon carbide", "design": {"channel": "GaN", "host": "Al", "guest": "Si", "share": 0.1, "nitrogen": 0}, "what": "one periodic stack of amorphous Al₀.₉Si₀.₁O₁.₅₅ and GaN(0001), with two interfaces", "formula": "Al46Ga120H18N120O88Si5", "method": "Quenched from the melt with the learned potential PET-MAD, and partly relaxed in r²SCAN with the channel's inner planes held. The barriers use this stack's line-up, HSE06 edges for the channel, and dielectric-dependent PBE0 edges for the vibrating glass. The channel is two mirrored halves, whose backs are capped with hydrogen and face each other across a gap.", "check_against_measurements": {"summary": "Barriers for holes were compared with 18 photoemission values from three groups, mostly of simple oxides on GaN. A change of insulator within one group's values was 0.63 eV off, against 1.03 eV for predicting no change, but among the metal oxides alone it was hardly better than predicting no change. Barriers for electrons failed the same check (1.6 eV off, no better than no change), and oxynitrides, the interface's own dipole and the other properties are unchecked.", "properties": {"barrier for holes": {"bar": "missed, with an error in a change of 0.63 eV, where 0.5 was allowed and predicting no change gives 1.03", "least_change_taken_as_resolved": "0.65 eV"}}, "failed": {"barrier for electrons": "an error in a change of 1.63 eV, against a bar of 0.50 and 1.60 for predicting no change"}}, "caveats": ["The hybrid's gaps of these glasses can miss those of real films by about 2 eV either way. Silica's is 9.9 eV against a measured 8.9 (Afanas'ev and Stesmans, 2000), and MgO's barriers on GaN are 2.3 eV for holes and 0.1 for electrons, against a measured 1.2 and 2.8 (Supardan and colleagues, 2019)."], "caution": "Some of these results are doubtful; see the notes after them.", "against_photoemission": "This very pair wasn't compared. In the check's Al₂O₃ on GaN, the insulator's conduction edge over the channel's valence edge is 0.13 eV above the median of 3 series of measurements (whose values span 0.8 eV), and the barrier for holes is within 0.1 eV of the median of 2 series of measurements (whose values span 0.8 eV). This design may miss by another amount.", "quench_ps": 14.1, "barriers_ev": {"electrons": 2.69, "holes": 1.656}, "r2scan_gap_at_one_k_point_ev": 1.526, "largest_force_left_ev_angstrom": 0.051, "structure_from_learned_potential": {"lattice_angstrom": [[9.567, 5.524, 0.0], [-9.567, 5.524, 0.0], [0.0, 0.0, 46.392]], "sites_fractional": [["Ga", 0.9949, 0.4933, 0.6027], ["Ga", 0.1621, 0.8259, 0.6051], ["Ga", 0.0025, 0.9994, 0.6041], ["Ga", 0.1636, 0.3316, 0.6025], ["Ga", 0.3326, 0.6671, 0.6025], ["Ga", 0.327, 0.1647, 0.6032], ["Ga", 0.4963, 0.5035, 0.6017], ["Ga", 0.6688, 0.8357, 0.6042], ["Ga", 0.4923, 0.9944, 0.6074], ["Ga", 0.6659, 0.3378, 0.6039], ["Ga", 0.8316, 0.6659, 0.6053], ["Ga", 0.8345, 0.1678, 0.6057], ["N", 0.1632, 0.6619, 0.5906], ["N", 0.329, 0.9963, 0.5924], ["N", 0.1646, 0.1663, 0.5896], ["N", 0.3293, 0.4999, 0.5892], ["N", 0.4995, 0.8359, 0.5907], ["N", 0.4948, 0.3328, 0.5899], ["N", 0.6672, 0.6672, 0.5909], ["N", 0.8355, 0.0026, 0.5912], ["N", 0.6619, 0.1635, 0.5938], ["N", 0.8329, 0.502, 0.59], ["N", 0.0001, 0.8314, 0.5908], ["N", 0.9972, 0.3308, 0.5895], ["Ga", 0.1661, 0.666, 0.5485], ["Ga", 0.333, 0.999, 0.5493], ["Ga", 0.1663, 0.1665, 0.5481], ["Ga", 0.3325, 0.4998, 0.5477], ["Ga", 0.5005, 0.8344, 0.5488], ["Ga", 0.4994, 0.3332, 0.5483], ["Ga", 0.6676, 0.6672, 0.5486], ["Ga", 0.8339, 0.0008, 0.549], ["Ga", 0.666, 0.1657, 0.5499], ["Ga", 0.8332, 0.5008, 0.5484], ["Ga", 0.0001, 0.833, 0.5489], ["Ga", 0.9995, 0.333, 0.5481], ["N", 0.0, 0.5, 0.535], ["N", 0.1667, 0.8333, 0.535], ["N", 0.0, 0.0, 0.535], ["N", 0.1667, 0.3333, 0.535], ["N", 0.3333, 0.6667, 0.535], ["N", 0.3333, 0.1667, 0.535], ["N", 0.5, 0.5, 0.535], ["N", 0.6667, 0.8333, 0.535], ["N", 0.5, 0.0, 0.535], ["N", 0.6667, 0.3333, 0.535], ["N", 0.8333, 0.6667, 0.535], ["N", 0.8333, 0.1667, 0.535], ["Ga", 0.0, 0.5, 0.4928], ["Ga", 0.1667, 0.8333, 0.4928], ["Ga", 0.0, 0.0, 0.4928], ["Ga", 0.1667, 0.3333, 0.4928], ["Ga", 0.3333, 0.6667, 0.4928], ["Ga", 0.3333, 0.1667, 0.4928], ["Ga", 0.5, 0.5, 0.4928], ["Ga", 0.6667, 0.8333, 0.4928], ["Ga", 0.5, 0.0, 0.4928], ["Ga", 0.6667, 0.3333, 0.4928], ["Ga", 0.8333, 0.6667, 0.4928], ["Ga", 0.8333, 0.1667, 0.4928], ["N", 0.1667, 0.6667, 0.479], ["N", 0.3333, 1.0, 0.479], ["N", 0.1667, 0.1667, 0.479], ["N", 0.3333, 0.5, 0.479], ["N", 0.5, 0.8333, 0.479], ["N", 0.5, 0.3333, 0.479], ["N", 0.6667, 0.6667, 0.479], ["N", 0.8333, 1.0, 0.479], ["N", 0.6667, 0.1667, 0.479], ["N", 0.8333, 0.5, 0.479], ["N", 0.0, 0.8333, 0.479], ["N", 1.0, 0.3333, 0.479], ["Ga", 0.1667, 0.6667, 0.4368], ["Ga", 0.3333, 1.0, 0.4368], ["Ga", 0.1667, 0.1667, 0.4368], ["Ga", 0.3333, 0.5, 0.4368], ["Ga", 0.5, 0.8333, 0.4368], ["Ga", 0.5, 0.3333, 0.4368], ["Ga", 0.6667, 0.6667, 0.4368], ["Ga", 0.8333, 1.0, 0.4368], ["Ga", 0.6667, 0.1667, 0.4368], ["Ga", 0.8333, 0.5, 0.4368], ["Ga", 0.0, 0.8333, 0.4368], ["Ga", 1.0, 0.3333, 0.4368], ["N", 0.0, 0.5, 0.423], ["N", 0.1667, 0.8333, 0.423], ["N", 0.0, 0.0, 0.423], ["N", 0.1667, 0.3333, 0.423], ["N", 0.3333, 0.6667, 0.423], ["N", 0.3333, 0.1667, 0.423], ["N", 0.5, 0.5, 0.423], ["N", 0.6667, 0.8333, 0.423], ["N", 0.5, 0.0, 0.423], ["N", 0.6667, 0.3333, 0.423], ["N", 0.8333, 0.6667, 0.423], ["N", 0.8333, 0.1667, 0.423], ["Ga", 0.0, 0.5, 0.3809], ["Ga", 0.1667, 0.8333, 0.3809], ["Ga", 0.0, 0.0, 0.3809], ["Ga", 0.1667, 0.3333, 0.3809], ["Ga", 0.3333, 0.6667, 0.3809], ["Ga", 0.3333, 0.1667, 0.3809], ["Ga", 0.5, 0.5, 0.3809], ["Ga", 0.6667, 0.8333, 0.3809], ["Ga", 0.5, 0.0, 0.3809], ["Ga", 0.6667, 0.3333, 0.3809], ["Ga", 0.8333, 0.6667, 0.3809], ["Ga", 0.8333, 0.1667, 0.3809], ["N", 0.1667, 0.6667, 0.3671], ["N", 0.3333, 1.0, 0.3671], ["N", 0.1667, 0.1667, 0.3671], ["N", 0.3333, 0.5, 0.3671], ["N", 0.5, 0.8333, 0.3671], ["N", 0.5, 0.3333, 0.3671], ["N", 0.6667, 0.6667, 0.3671], ["N", 0.8333, 1.0, 0.3671], ["N", 0.6667, 0.1667, 0.3671], ["N", 0.8333, 0.5, 0.3671], ["N", 0.0, 0.8333, 0.3671], ["N", 1.0, 0.3333, 0.3671], ["H", 0.3333, 1.0, 0.3451], ["H", 0.1667, 0.1667, 0.3451], ["H", 0.3333, 0.5, 0.3451], ["H", 0.5, 0.8333, 0.3451], ["H", 0.6667, 0.6667, 0.3451], ["H", 0.6667, 0.1667, 0.3451], ["H", 0.8333, 0.5, 0.3451], ["H", 0.0, 0.8333, 0.3451], ["H", 1.0, 0.3333, 0.3451], ["Ga", 0.0063, 0.4978, 0.9999], ["Ga", 0.1737, 0.8378, 0.9984], ["Ga", 0.9994, 0.9938, 0.0004], ["Ga", 0.1678, 0.3266, 0.0008], ["Ga", 0.3365, 0.664, 0.9998], ["Ga", 0.3308, 0.1658, 0.0003], ["Ga", 0.5019, 0.4965, 0.9991], ["Ga", 0.6723, 0.8293, 0.0003], ["Ga", 0.5073, 0.995, 0.0013], ["Ga", 0.6639, 0.3261, 0.0029], ["Ga", 0.8331, 0.66, 0.0005], ["Ga", 0.8346, 0.1696, 1.0], ["N", 0.1712, 0.6697, 0.0129], ["N", 0.3402, 0.9999, 0.0128], ["N", 0.1633, 0.1599, 0.0153], ["N", 0.3339, 0.4972, 0.0129], ["N", 0.5037, 0.8269, 0.014], ["N", 0.4969, 0.3286, 0.0149], ["N", 0.669, 0.664, 0.0146], ["N", 0.8343, 0.0005, 0.013], ["N", 0.6674, 0.1622, 0.0154], ["N", 0.837, 0.4953, 0.0134], ["N", 0.0033, 0.8279, 0.0132], ["N", 0.0033, 0.3325, 0.0145], ["Ga", 0.1674, 0.6675, 0.0555], ["Ga", 0.3342, 0.0002, 0.0555], ["Ga", 0.1662, 0.1658, 0.0565], ["Ga", 0.3337, 0.4997, 0.0555], ["Ga", 0.5006, 0.8322, 0.0561], ["Ga", 0.4989, 0.3328, 0.0563], ["Ga", 0.6666, 0.6661, 0.0561], ["Ga", 0.8335, 0.0005, 0.0556], ["Ga", 0.667, 0.166, 0.0568], ["Ga", 0.8345, 0.4999, 0.0559], ["Ga", 0.0007, 0.8326, 0.0557], ["Ga", 0.0004, 0.3333, 0.0561], ["N", 0.0, 0.5, 0.0698], ["N", 0.1667, 0.8333, 0.0698], ["N", 0.0, 0.0, 0.0698], ["N", 0.1667, 0.3333, 0.0698], ["N", 0.3333, 0.6667, 0.0698], ["N", 0.3333, 0.1667, 0.0698], ["N", 0.5, 0.5, 0.0698], ["N", 0.6667, 0.8333, 0.0698], ["N", 0.5, 0.0, 0.0698], ["N", 0.6667, 0.3333, 0.0698], ["N", 0.8333, 0.6667, 0.0698], ["N", 0.8333, 0.1667, 0.0698], ["Ga", 0.0, 0.5, 0.112], ["Ga", 0.1667, 0.8333, 0.112], ["Ga", 0.0, 0.0, 0.112], ["Ga", 0.1667, 0.3333, 0.112], ["Ga", 0.3333, 0.6667, 0.112], ["Ga", 0.3333, 0.1667, 0.112], ["Ga", 0.5, 0.5, 0.112], ["Ga", 0.6667, 0.8333, 0.112], ["Ga", 0.5, 0.0, 0.112], ["Ga", 0.6667, 0.3333, 0.112], ["Ga", 0.8333, 0.6667, 0.112], ["Ga", 0.8333, 0.1667, 0.112], ["N", 0.1667, 0.6667, 0.1258], ["N", 0.3333, 1.0, 0.1258], ["N", 0.1667, 0.1667, 0.1258], ["N", 0.3333, 0.5, 0.1258], ["N", 0.5, 0.8333, 0.1258], ["N", 0.5, 0.3333, 0.1258], ["N", 0.6667, 0.6667, 0.1258], ["N", 0.8333, 1.0, 0.1258], ["N", 0.6667, 0.1667, 0.1258], ["N", 0.8333, 0.5, 0.1258], ["N", 0.0, 0.8333, 0.1258], ["N", 1.0, 0.3333, 0.1258], ["Ga", 0.1667, 0.6667, 0.1679], ["Ga", 0.3333, 1.0, 0.1679], ["Ga", 0.1667, 0.1667, 0.1679], ["Ga", 0.3333, 0.5, 0.1679], ["Ga", 0.5, 0.8333, 0.1679], ["Ga", 0.5, 0.3333, 0.1679], ["Ga", 0.6667, 0.6667, 0.1679], ["Ga", 0.8333, 1.0, 0.1679], ["Ga", 0.6667, 0.1667, 0.1679], ["Ga", 0.8333, 0.5, 0.1679], ["Ga", 0.0, 0.8333, 0.1679], ["Ga", 1.0, 0.3333, 0.1679], ["N", 0.0, 0.5, 0.1817], ["N", 0.1667, 0.8333, 0.1817], ["N", 0.0, 0.0, 0.1817], ["N", 0.1667, 0.3333, 0.1817], ["N", 0.3333, 0.6667, 0.1817], ["N", 0.3333, 0.1667, 0.1817], ["N", 0.5, 0.5, 0.1817], ["N", 0.6667, 0.8333, 0.1817], ["N", 0.5, 0.0, 0.1817], ["N", 0.6667, 0.3333, 0.1817], ["N", 0.8333, 0.6667, 0.1817], ["N", 0.8333, 0.1667, 0.1817], ["Ga", 0.0, 0.5, 0.2239], ["Ga", 0.1667, 0.8333, 0.2239], ["Ga", 0.0, 0.0, 0.2239], ["Ga", 0.1667, 0.3333, 0.2239], ["Ga", 0.3333, 0.6667, 0.2239], ["Ga", 0.3333, 0.1667, 0.2239], ["Ga", 0.5, 0.5, 0.2239], ["Ga", 0.6667, 0.8333, 0.2239], ["Ga", 0.5, 0.0, 0.2239], ["Ga", 0.6667, 0.3333, 0.2239], ["Ga", 0.8333, 0.6667, 0.2239], ["Ga", 0.8333, 0.1667, 0.2239], ["N", 0.1667, 0.6667, 0.2377], ["N", 0.3333, 1.0, 0.2377], ["N", 0.1667, 0.1667, 0.2377], ["N", 0.3333, 0.5, 0.2377], ["N", 0.5, 0.8333, 0.2377], ["N", 0.5, 0.3333, 0.2377], ["N", 0.6667, 0.6667, 0.2377], ["N", 0.8333, 1.0, 0.2377], ["N", 0.6667, 0.1667, 0.2377], ["N", 0.8333, 0.5, 0.2377], ["N", 0.0, 0.8333, 0.2377], ["N", 1.0, 0.3333, 0.2377], ["H", 0.3333, 1.0, 0.2597], ["H", 0.1667, 0.1667, 0.2597], ["H", 0.3333, 0.5, 0.2597], ["H", 0.5, 0.8333, 0.2597], ["H", 0.6667, 0.6667, 0.2597], ["H", 0.6667, 0.1667, 0.2597], ["H", 0.8333, 0.5, 0.2597], ["H", 0.0, 0.8333, 0.2597], ["H", 1.0, 0.3333, 0.2597], ["O", 0.7514, 0.2854, 0.682], ["Al", 0.2735, 0.5006, 0.7703], ["O", 0.0772, 0.5047, 0.8559], ["O", 0.6636, 0.8402, 0.6429], ["O", 0.9067, 0.3945, 0.8052], ["O", 0.9941, 0.2247, 0.8693], ["Al", 0.7029, 0.7393, 0.7792], ["Al", 0.7995, 0.9322, 0.7126], ["O", 0.6436, 0.3557, 0.7799], ["Al", 0.6218, 0.3077, 0.699], ["O", 0.8139, 0.7723, 0.847], ["O", 0.278, 0.1962, 0.8515], ["O", 0.47, 0.3126, 0.6878], ["O", 0.0164, 0.7931, 0.6863], ["O", 0.1334, 0.2846, 0.9623], ["O", 0.5024, 0.7996, 0.9077], ["O", 0.3726, 0.6696, 0.7511], ["O", 0.2172, 0.5629, 0.8009], ["O", 0.2656, 0.4967, 0.8968], ["O", 0.5298, 0.1535, 0.7181], ["O", 0.6824, 0.135, 0.7698], ["O", 0.3544, 0.5043, 0.8402], ["O", 0.3547, 0.7041, 0.9589], ["Al", 0.3128, 0.4939, 0.6564], ["O", 0.2871, 0.5134, 0.6935], ["O", 0.9516, 0.646, 0.7358], ["Al", 0.1068, 0.1181, 0.9417], ["O", 0.1228, 0.2973, 0.8169], ["Al", 0.7034, 0.4549, 0.8787], ["Al", 0.3465, 0.68, 0.7129], ["O", 0.3642, 0.0334, 0.8683], ["Si", 0.9312, 0.0593, 0.8598], ["O", 0.8659, 0.3714, 0.7424], ["O", 0.6528, 0.8672, 0.7732], ["O", 0.7016, 0.1488, 0.9095], ["O", 0.5682, 0.7459, 0.8515], ["O", 0.7298, 0.4782, 0.7146], ["Al", 0.5483, 0.4607, 0.7864], ["O", 0.1823, 0.6804, 0.9076], ["O", 0.5623, 0.9935, 0.9624], ["Al", 0.8688, 0.1716, 0.9015], ["Al", 0.3101, 0.345, 0.8251], ["O", 0.3564, 0.6599, 0.6423], ["Al", 0.9187, 0.7818, 0.8763], ["O", 0.6712, 0.4295, 0.9141], ["O", 0.8052, 0.6453, 0.9608], ["O", 0.7788, 0.7643, 0.7056], ["Al", 0.296, 0.1655, 0.6805], ["O", 0.169, 0.3379, 0.6423], ["Al", 0.905, 0.8516, 0.669], ["O", 0.1589, 0.7816, 0.6448], ["O", 0.8671, 0.6969, 0.6447], ["Al", 0.418, 0.9315, 0.8404], ["O", 0.973, 0.3613, 0.9101], ["Al", 0.7917, 0.0485, 0.7611], ["O", 0.9774, 0.9573, 0.9607], ["Al", 0.064, 0.4368, 0.8195], ["O", 0.7124, 0.0185, 0.7248], ["Al", 0.0168, 0.1624, 0.6641], ["O", 0.0276, 0.0128, 0.6432], ["Al", 0.9893, 0.6487, 0.6616], ["O", 0.0044, 0.3026, 0.6875], ["Si", 0.6519, 0.6602, 0.8442], ["O", 0.842, 0.7905, 0.9084], ["Al", 0.0064, 0.3209, 0.9456], ["O", 0.1889, 0.0533, 0.9135], ["O", 0.5164, 0.4833, 0.9613], ["O", 0.5644, 0.9964, 0.8636], ["O", 0.6269, 0.5866, 0.7561], ["O", 0.1009, 0.8255, 0.8706], ["Al", 0.655, 0.4707, 0.9477], ["O", 0.6089, 0.5187, 0.8603], ["Al", 0.5274, 0.8293, 0.9461], ["Al", 0.2937, 0.8792, 0.6711], ["O", 0.9694, 0.5208, 0.6911], ["O", 0.2662, 0.1252, 0.9631], ["O", 0.8675, 0.7821, 0.7658], ["Al", 0.097, 0.7836, 0.7178], ["Si", 0.903, 0.342, 0.6677], ["O", 0.6466, 0.3122, 0.9635], ["Al", 0.8277, 0.8056, 0.9442], ["O", 0.6748, 0.8183, 0.9587], ["O", 0.4649, 0.0909, 0.9244], ["Al", 0.4834, 0.1983, 0.7897], ["O", 0.4506, 0.0811, 0.818], ["Al", 0.0206, 0.9499, 0.7605], ["O", 0.1507, 0.9237, 0.7416], ["Al", 0.1862, 0.6756, 0.9455], ["Al", 0.3451, 0.0353, 0.7352], ["Al", 0.7904, 0.3214, 0.7775], ["O", 0.1623, 0.3955, 0.744], ["O", 0.4614, 0.318, 0.8148], ["O", 0.8328, 0.2227, 0.9619], ["Al", 0.0692, 0.6509, 0.8752], ["O", 0.8864, 0.5899, 0.8753], ["Si", 0.8837, 0.4897, 0.7214], ["Al", 0.3583, 0.6551, 0.8294], ["O", 0.8833, 0.2076, 0.6444], ["Al", 0.7779, 0.6521, 0.7336], ["O", 0.3734, 0.1544, 0.7613], ["O", 0.3231, 0.747, 0.8579], ["O", 0.1722, 0.2117, 0.6908], ["Al", 0.6494, 0.1686, 0.945], ["O", 0.4613, 0.4873, 0.6425], ["O", 0.2924, 0.0136, 0.6931], ["O", 0.8957, 0.0483, 0.8262], ["Al", 0.5107, 0.8144, 0.658], ["O", 0.2358, 0.758, 0.7029], ["O", 0.2052, 0.8427, 0.9568], ["Al", 0.4984, 0.3567, 0.6512], ["O", 0.4283, 0.8219, 0.8092], ["O", 0.4489, 0.9361, 0.6482], ["O", 0.3462, 0.1897, 0.643], ["Al", 0.3311, 0.6722, 0.8925], ["Al", 0.5444, 0.1153, 0.8887], ["O", 0.5969, 0.2709, 0.8669], ["O", 0.0637, 0.5085, 0.9608], ["O", 0.6561, 0.3839, 0.6408], ["Al", 0.4407, 0.2008, 0.8456], ["Al", 0.1546, 0.3495, 0.7093], ["O", 0.0215, 0.9916, 0.8688], ["O", 0.8904, 0.0011, 0.6815], ["Al", 0.4674, 0.8282, 0.7725], ["O", 0.7935, 0.0002, 0.8808], ["O", 0.9791, 0.1478, 0.9247], ["O", 0.9648, 0.4799, 0.6429], ["Al", 0.1944, 0.0254, 0.8749], ["O", 0.9272, 0.1813, 0.7794], ["O", 0.3731, 0.433, 0.785], ["O", 0.9157, 0.0051, 0.7418], ["Al", 0.5984, 0.07, 0.7366], ["Si", 0.0124, 0.1464, 0.8021], ["O", 0.4316, 0.9345, 0.7486], ["O", 0.0858, 0.0633, 0.7896], ["Al", 0.1008, 0.4006, 0.8831], ["Al", 0.2941, 0.0215, 0.9379], ["O", 0.629, 0.6252, 0.8087], ["Al", 0.6153, 0.8808, 0.8765], ["O", 0.4943, 0.7955, 0.6944]]}, "structure_after_r2scan": {"lattice_angstrom": [[9.567, 5.524, 0.0], [-9.567, 5.524, 0.0], [0.0, 0.0, 46.392]], "sites_fractional": [["Ga", 0.9949, 0.4948, 0.6032], ["Ga", 0.1624, 0.8274, 0.6055], ["Ga", 0.0026, 0.0008, 0.6045], ["Ga", 0.1634, 0.3329, 0.6028], ["Ga", 0.3326, 0.6684, 0.6027], ["Ga", 0.3273, 0.1664, 0.6036], ["Ga", 0.4959, 0.5048, 0.602], ["Ga", 0.6685, 0.8373, 0.6045], ["Ga", 0.4922, 0.9957, 0.6076], ["Ga", 0.6661, 0.3397, 0.6042], ["Ga", 0.8316, 0.6675, 0.6058], ["Ga", 0.8346, 0.1697, 0.6062], ["N", 0.1633, 0.6633, 0.5907], ["N", 0.329, 0.9978, 0.5925], ["N", 0.1649, 0.1678, 0.5897], ["N", 0.3292, 0.5012, 0.5892], ["N", 0.4992, 0.8371, 0.5907], ["N", 0.4948, 0.3342, 0.59], ["N", 0.667, 0.6686, 0.5911], ["N", 0.8355, 0.0043, 0.5914], ["N", 0.662, 0.1652, 0.5939], ["N", 0.8333, 0.5037, 0.5901], ["N", 0.0003, 0.8329, 0.591], ["N", 0.9972, 0.3324, 0.5896], ["Ga", 0.166, 0.6661, 0.5487], ["Ga", 0.333, 0.9993, 0.5495], ["Ga", 0.1663, 0.1666, 0.5483], ["Ga", 0.3325, 0.4999, 0.5478], ["Ga", 0.5004, 0.8345, 0.5489], ["Ga", 0.4993, 0.3333, 0.5484], ["Ga", 0.6677, 0.6673, 0.5489], ["Ga", 0.8341, 0.0012, 0.5493], ["Ga", 0.6659, 0.1658, 0.5501], ["Ga", 0.8334, 0.5012, 0.5486], ["Ga", 0.0001, 0.8332, 0.5491], ["Ga", 0.9994, 0.3331, 0.5483], ["N", 0.0, 0.5, 0.535], ["N", 0.1667, 0.8333, 0.535], ["N", 0.0, 0.0, 0.535], ["N", 0.1667, 0.3333, 0.535], ["N", 0.3333, 0.6667, 0.535], ["N", 0.3333, 0.1667, 0.535], ["N", 0.5, 0.5, 0.535], ["N", 0.6667, 0.8333, 0.535], ["N", 0.5, 0.0, 0.535], ["N", 0.6667, 0.3333, 0.535], ["N", 0.8333, 0.6667, 0.535], ["N", 0.8333, 0.1667, 0.535], ["Ga", 0.0, 0.5, 0.4928], ["Ga", 0.1667, 0.8333, 0.4928], ["Ga", 0.0, 0.0, 0.4928], ["Ga", 0.1667, 0.3333, 0.4928], ["Ga", 0.3333, 0.6667, 0.4928], ["Ga", 0.3333, 0.1667, 0.4928], ["Ga", 0.5, 0.5, 0.4928], ["Ga", 0.6667, 0.8333, 0.4928], ["Ga", 0.5, 0.0, 0.4928], ["Ga", 0.6667, 0.3333, 0.4928], ["Ga", 0.8333, 0.6667, 0.4928], ["Ga", 0.8333, 0.1667, 0.4928], ["N", 0.1667, 0.6667, 0.479], ["N", 0.3333, 1.0, 0.479], ["N", 0.1667, 0.1667, 0.479], ["N", 0.3333, 0.5, 0.479], ["N", 0.5, 0.8333, 0.479], ["N", 0.5, 0.3333, 0.479], ["N", 0.6667, 0.6667, 0.479], ["N", 0.8333, 1.0, 0.479], ["N", 0.6667, 0.1667, 0.479], ["N", 0.8333, 0.5, 0.479], ["N", 0.0, 0.8333, 0.479], ["N", 1.0, 0.3333, 0.479], ["Ga", 0.1667, 0.6667, 0.4368], ["Ga", 0.3333, 1.0, 0.4368], ["Ga", 0.1667, 0.1667, 0.4368], ["Ga", 0.3333, 0.5, 0.4368], ["Ga", 0.5, 0.8333, 0.4368], ["Ga", 0.5, 0.3333, 0.4368], ["Ga", 0.6667, 0.6667, 0.4368], ["Ga", 0.8333, 1.0, 0.4368], ["Ga", 0.6667, 0.1667, 0.4368], ["Ga", 0.8333, 0.5, 0.4368], ["Ga", 0.0, 0.8333, 0.4368], ["Ga", 1.0, 0.3333, 0.4368], ["N", 0.0, 0.5, 0.423], ["N", 0.1667, 0.8333, 0.423], ["N", 0.0, 0.0, 0.423], ["N", 0.1667, 0.3333, 0.423], ["N", 0.3333, 0.6667, 0.423], ["N", 0.3333, 0.1667, 0.423], ["N", 0.5, 0.5, 0.423], ["N", 0.6667, 0.8333, 0.423], ["N", 0.5, 0.0, 0.423], ["N", 0.6667, 0.3333, 0.423], ["N", 0.8333, 0.6667, 0.423], ["N", 0.8333, 0.1667, 0.423], ["Ga", 0.0, 0.5, 0.3809], ["Ga", 0.1667, 0.8333, 0.3809], ["Ga", 0.0, 0.0, 0.3809], ["Ga", 0.1667, 0.3333, 0.3809], ["Ga", 0.3333, 0.6667, 0.3809], ["Ga", 0.3333, 0.1667, 0.3809], ["Ga", 0.5, 0.5, 0.3809], ["Ga", 0.6667, 0.8333, 0.3809], ["Ga", 0.5, 0.0, 0.3809], ["Ga", 0.6667, 0.3333, 0.3809], ["Ga", 0.8333, 0.6667, 0.3809], ["Ga", 0.8333, 0.1667, 0.3809], ["N", 0.1667, 0.6667, 0.3671], ["N", 0.3333, 1.0, 0.3671], ["N", 0.1667, 0.1667, 0.3671], ["N", 0.3333, 0.5, 0.3671], ["N", 0.5, 0.8333, 0.3671], ["N", 0.5, 0.3333, 0.3671], ["N", 0.6667, 0.6667, 0.3671], ["N", 0.8333, 1.0, 0.3671], ["N", 0.6667, 0.1667, 0.3671], ["N", 0.8333, 0.5, 0.3671], ["N", 0.0, 0.8333, 0.3671], ["N", 1.0, 0.3333, 0.3671], ["H", 0.3333, 1.0, 0.3451], ["H", 0.1667, 0.1667, 0.3451], ["H", 0.3333, 0.5, 0.3451], ["H", 0.5, 0.8333, 0.3451], ["H", 0.6667, 0.6667, 0.3451], ["H", 0.6667, 0.1667, 0.3451], ["H", 0.8333, 0.5, 0.3451], ["H", 0.0, 0.8333, 0.3451], ["H", 1.0, 0.3333, 0.3451], ["Ga", 0.0068, 0.4997, 0.9999], ["Ga", 0.1736, 0.8394, 0.9984], ["Ga", 0.9996, 0.9959, 0.0003], ["Ga", 0.1677, 0.328, 0.0009], ["Ga", 0.3366, 0.6663, 0.9998], ["Ga", 0.3305, 0.167, 0.0004], ["Ga", 0.5016, 0.4981, 0.999], ["Ga", 0.672, 0.8309, 0.0002], ["Ga", 0.5079, 0.9974, 0.0012], ["Ga", 0.6637, 0.3279, 0.0028], ["Ga", 0.833, 0.6621, 0.0005], ["Ga", 0.8344, 0.1716, 0.9999], ["N", 0.1716, 0.6715, 0.013], ["N", 0.3403, 0.0012, 0.0129], ["N", 0.1634, 0.1614, 0.0154], ["N", 0.334, 0.4992, 0.0128], ["N", 0.504, 0.8291, 0.014], ["N", 0.4969, 0.3301, 0.015], ["N", 0.669, 0.6659, 0.0147], ["N", 0.8343, 0.0022, 0.013], ["N", 0.6678, 0.1642, 0.0155], ["N", 0.8372, 0.4973, 0.0133], ["N", 0.0033, 0.8298, 0.0132], ["N", 0.0034, 0.3343, 0.0146], ["Ga", 0.1674, 0.6678, 0.0554], ["Ga", 0.3342, 0.0004, 0.0554], ["Ga", 0.1661, 0.166, 0.0565], ["Ga", 0.3337, 0.4999, 0.0553], ["Ga", 0.5007, 0.8325, 0.056], ["Ga", 0.4988, 0.3329, 0.0562], ["Ga", 0.6666, 0.6664, 0.056], ["Ga", 0.8335, 0.0007, 0.0555], ["Ga", 0.667, 0.1663, 0.0567], ["Ga", 0.8345, 0.5001, 0.0557], ["Ga", 0.0008, 0.8328, 0.0555], ["Ga", 0.0004, 0.3334, 0.056], ["N", 0.0, 0.5, 0.0698], ["N", 0.1667, 0.8333, 0.0698], ["N", 0.0, 0.0, 0.0698], ["N", 0.1667, 0.3333, 0.0698], ["N", 0.3333, 0.6667, 0.0698], ["N", 0.3333, 0.1667, 0.0698], ["N", 0.5, 0.5, 0.0698], ["N", 0.6667, 0.8333, 0.0698], ["N", 0.5, 0.0, 0.0698], ["N", 0.6667, 0.3333, 0.0698], ["N", 0.8333, 0.6667, 0.0698], ["N", 0.8333, 0.1667, 0.0698], ["Ga", 0.0, 0.5, 0.112], ["Ga", 0.1667, 0.8333, 0.112], ["Ga", 0.0, 0.0, 0.112], ["Ga", 0.1667, 0.3333, 0.112], ["Ga", 0.3333, 0.6667, 0.112], ["Ga", 0.3333, 0.1667, 0.112], ["Ga", 0.5, 0.5, 0.112], ["Ga", 0.6667, 0.8333, 0.112], ["Ga", 0.5, 0.0, 0.112], ["Ga", 0.6667, 0.3333, 0.112], ["Ga", 0.8333, 0.6667, 0.112], ["Ga", 0.8333, 0.1667, 0.112], ["N", 0.1667, 0.6667, 0.1258], ["N", 0.3333, 1.0, 0.1258], ["N", 0.1667, 0.1667, 0.1258], ["N", 0.3333, 0.5, 0.1258], ["N", 0.5, 0.8333, 0.1258], ["N", 0.5, 0.3333, 0.1258], ["N", 0.6667, 0.6667, 0.1258], ["N", 0.8333, 1.0, 0.1258], ["N", 0.6667, 0.1667, 0.1258], ["N", 0.8333, 0.5, 0.1258], ["N", 0.0, 0.8333, 0.1258], ["N", 1.0, 0.3333, 0.1258], ["Ga", 0.1667, 0.6667, 0.1679], ["Ga", 0.3333, 1.0, 0.1679], ["Ga", 0.1667, 0.1667, 0.1679], ["Ga", 0.3333, 0.5, 0.1679], ["Ga", 0.5, 0.8333, 0.1679], ["Ga", 0.5, 0.3333, 0.1679], ["Ga", 0.6667, 0.6667, 0.1679], ["Ga", 0.8333, 1.0, 0.1679], ["Ga", 0.6667, 0.1667, 0.1679], ["Ga", 0.8333, 0.5, 0.1679], ["Ga", 0.0, 0.8333, 0.1679], ["Ga", 1.0, 0.3333, 0.1679], ["N", 0.0, 0.5, 0.1817], ["N", 0.1667, 0.8333, 0.1817], ["N", 0.0, 0.0, 0.1817], ["N", 0.1667, 0.3333, 0.1817], ["N", 0.3333, 0.6667, 0.1817], ["N", 0.3333, 0.1667, 0.1817], ["N", 0.5, 0.5, 0.1817], ["N", 0.6667, 0.8333, 0.1817], ["N", 0.5, 0.0, 0.1817], ["N", 0.6667, 0.3333, 0.1817], ["N", 0.8333, 0.6667, 0.1817], ["N", 0.8333, 0.1667, 0.1817], ["Ga", 0.0, 0.5, 0.2239], ["Ga", 0.1667, 0.8333, 0.2239], ["Ga", 0.0, 0.0, 0.2239], ["Ga", 0.1667, 0.3333, 0.2239], ["Ga", 0.3333, 0.6667, 0.2239], ["Ga", 0.3333, 0.1667, 0.2239], ["Ga", 0.5, 0.5, 0.2239], ["Ga", 0.6667, 0.8333, 0.2239], ["Ga", 0.5, 0.0, 0.2239], ["Ga", 0.6667, 0.3333, 0.2239], ["Ga", 0.8333, 0.6667, 0.2239], ["Ga", 0.8333, 0.1667, 0.2239], ["N", 0.1667, 0.6667, 0.2377], ["N", 0.3333, 1.0, 0.2377], ["N", 0.1667, 0.1667, 0.2377], ["N", 0.3333, 0.5, 0.2377], ["N", 0.5, 0.8333, 0.2377], ["N", 0.5, 0.3333, 0.2377], ["N", 0.6667, 0.6667, 0.2377], ["N", 0.8333, 1.0, 0.2377], ["N", 0.6667, 0.1667, 0.2377], ["N", 0.8333, 0.5, 0.2377], ["N", 0.0, 0.8333, 0.2377], ["N", 1.0, 0.3333, 0.2377], ["H", 0.3333, 1.0, 0.2597], ["H", 0.1667, 0.1667, 0.2597], ["H", 0.3333, 0.5, 0.2597], ["H", 0.5, 0.8333, 0.2597], ["H", 0.6667, 0.6667, 0.2597], ["H", 0.6667, 0.1667, 0.2597], ["H", 0.8333, 0.5, 0.2597], ["H", 0.0, 0.8333, 0.2597], ["H", 1.0, 0.3333, 0.2597], ["O", 0.7507, 0.2896, 0.6825], ["Al", 0.2709, 0.5056, 0.7704], ["O", 0.0786, 0.5116, 0.8562], ["O", 0.663, 0.8434, 0.6432], ["O", 0.8999, 0.3945, 0.8066], ["O", 0.9984, 0.2323, 0.8697], ["Al", 0.7031, 0.7456, 0.7797], ["Al", 0.8013, 0.9386, 0.7129], ["O", 0.6418, 0.3621, 0.7804], ["Al", 0.6223, 0.3139, 0.6996], ["O", 0.8169, 0.7775, 0.8464], ["O", 0.2771, 0.2044, 0.852], ["O", 0.4708, 0.318, 0.6879], ["O", 0.0189, 0.7995, 0.6865], ["O", 0.1321, 0.2859, 0.9625], ["O", 0.5026, 0.809, 0.9077], ["O", 0.371, 0.6745, 0.7513], ["O", 0.2101, 0.5667, 0.8005], ["O", 0.2682, 0.5058, 0.8977], ["O", 0.5301, 0.1611, 0.719], ["O", 0.6832, 0.1413, 0.7695], ["O", 0.3499, 0.513, 0.8405], ["O", 0.356, 0.7092, 0.9591], ["Al", 0.3123, 0.4968, 0.6567], ["O", 0.2868, 0.5172, 0.6937], ["O", 0.9526, 0.6534, 0.7359], ["Al", 0.1042, 0.1198, 0.9414], ["O", 0.1223, 0.3035, 0.817], ["Al", 0.7043, 0.4621, 0.8788], ["Al", 0.3448, 0.6834, 0.7131], ["O", 0.3641, 0.0412, 0.8684], ["Si", 0.9329, 0.067, 0.8599], ["O", 0.8685, 0.3812, 0.7436], ["O", 0.6522, 0.8732, 0.7737], ["O", 0.7026, 0.1568, 0.9093], ["O", 0.5725, 0.7542, 0.8526], ["O", 0.73, 0.4839, 0.7152], ["Al", 0.5472, 0.4681, 0.7867], ["O", 0.1832, 0.687, 0.9075], ["O", 0.5635, 0.9979, 0.9625], ["Al", 0.8698, 0.1794, 0.9013], ["Al", 0.3099, 0.3543, 0.8254], ["O", 0.3565, 0.6625, 0.6425], ["Al", 0.9196, 0.7881, 0.876], ["O", 0.677, 0.4352, 0.9143], ["O", 0.8034, 0.648, 0.9609], ["O", 0.7808, 0.7708, 0.7057], ["Al", 0.297, 0.1701, 0.6807], ["O", 0.1685, 0.3413, 0.6426], ["Al", 0.9065, 0.8571, 0.6696], ["O", 0.16, 0.7853, 0.6452], ["O", 0.8677, 0.7014, 0.6452], ["Al", 0.4176, 0.9388, 0.8402], ["O", 0.9764, 0.3678, 0.9103], ["Al", 0.7917, 0.0544, 0.7614], ["O", 0.975, 0.9592, 0.9608], ["Al", 0.0597, 0.4394, 0.8198], ["O", 0.7114, 0.0218, 0.725], ["Al", 0.0174, 0.1681, 0.6644], ["O", 0.0279, 0.0173, 0.6435], ["Al", 0.9904, 0.6541, 0.6621], ["O", 0.0051, 0.3077, 0.6879], ["Si", 0.6535, 0.6681, 0.8445], ["O", 0.8423, 0.7946, 0.9083], ["Al", 0.0065, 0.3237, 0.9456], ["O", 0.1874, 0.057, 0.9136], ["O", 0.515, 0.4851, 0.9612], ["O", 0.564, 0.0036, 0.8635], ["O", 0.6274, 0.5936, 0.7565], ["O", 0.1017, 0.8317, 0.8708], ["Al", 0.6538, 0.4732, 0.9476], ["O", 0.6097, 0.5273, 0.8612], ["Al", 0.528, 0.8346, 0.9458], ["Al", 0.2945, 0.8833, 0.6715], ["O", 0.9681, 0.5244, 0.6914], ["O", 0.264, 0.1249, 0.9633], ["O", 0.8682, 0.7879, 0.7664], ["Al", 0.0986, 0.7907, 0.7181], ["Si", 0.9032, 0.3476, 0.6683], ["O", 0.6434, 0.3137, 0.9636], ["Al", 0.8261, 0.8077, 0.944], ["O", 0.6735, 0.8206, 0.9587], ["O", 0.464, 0.094, 0.9243], ["Al", 0.4804, 0.2057, 0.7899], ["O", 0.4494, 0.0886, 0.8181], ["Al", 0.021, 0.9556, 0.761], ["O", 0.1511, 0.9302, 0.7419], ["Al", 0.1872, 0.6787, 0.9453], ["Al", 0.3458, 0.0428, 0.7359], ["Al", 0.7876, 0.3268, 0.7782], ["O", 0.1612, 0.3986, 0.7443], ["O", 0.4595, 0.3256, 0.8151], ["O", 0.8328, 0.2279, 0.9622], ["Al", 0.0694, 0.6575, 0.8753], ["O", 0.8871, 0.5963, 0.8753], ["Si", 0.8841, 0.4964, 0.722], ["Al", 0.3477, 0.659, 0.8287], ["O", 0.8834, 0.2122, 0.6448], ["Al", 0.7783, 0.659, 0.7341], ["O", 0.3702, 0.1621, 0.7616], ["O", 0.3224, 0.755, 0.8578], ["O", 0.1736, 0.2169, 0.6911], ["Al", 0.6486, 0.1727, 0.9447], ["O", 0.4602, 0.4896, 0.6426], ["O", 0.2944, 0.0188, 0.6934], ["O", 0.8963, 0.0554, 0.8264], ["Al", 0.5101, 0.8177, 0.6582], ["O", 0.2345, 0.7614, 0.7032], ["O", 0.2044, 0.8448, 0.957], ["Al", 0.4999, 0.361, 0.6515], ["O", 0.4252, 0.8266, 0.8091], ["O", 0.4486, 0.9393, 0.6482], ["O", 0.3476, 0.1938, 0.6432], ["Al", 0.3329, 0.6803, 0.8921], ["Al", 0.5442, 0.1223, 0.8885], ["O", 0.5961, 0.2783, 0.867], ["O", 0.0661, 0.512, 0.961], ["O", 0.6575, 0.3889, 0.6408], ["Al", 0.4392, 0.2081, 0.8458], ["Al", 0.155, 0.3535, 0.7097], ["O", 0.0209, 0.9971, 0.8691], ["O", 0.8927, 0.0073, 0.682], ["Al", 0.4667, 0.8333, 0.7725], ["O", 0.7948, 0.009, 0.8808], ["O", 0.976, 0.1512, 0.9251], ["O", 0.9656, 0.4846, 0.6433], ["Al", 0.1942, 0.0317, 0.8748], ["O", 0.9276, 0.1866, 0.7795], ["O", 0.3727, 0.4426, 0.7856], ["O", 0.916, 0.0103, 0.7422], ["Al", 0.5983, 0.0749, 0.7365], ["Si", 0.0129, 0.1523, 0.8022], ["O", 0.431, 0.9409, 0.7489], ["O", 0.0858, 0.0681, 0.7902], ["Al", 0.105, 0.4086, 0.8832], ["Al", 0.2924, 0.0237, 0.9377], ["O", 0.6278, 0.6315, 0.8091], ["Al", 0.6167, 0.8901, 0.8765], ["O", 0.4914, 0.7993, 0.6944]]}, "definitions": "The barrier for holes is the channel's valence edge less the insulator's, and that for electrons is the insulator's conduction edge less the channel's. By our own rule, the glass's valence edge passes over one filled level for every 20 anions, which in oxides usually puts it 0.2 to 0.7 eV under the highest, and with nitrogen can put it further. Its conduction edge passes over up to as many empty levels that are spread over fewer than ten atoms.", "notes_on_the_results": {"known_limit": "Against 12 measured cases on GaN and SiC, ten of this method's conduction edges were within about 0.8 eV, as often high as low. MgO's was about 3 eV too low, and that of an oxide of Al and Ti 1.5 eV too high. So a change in the barrier for electrons between insulators was no better than predicting none. "}, "run_times": ["r²SCAN and HSE06 on the channel's crystal (4 atoms): 11 s on 16 vCPUs (Intel Xeon).", "melt, quench and vibrations of the glass with PET-MAD, 6 runs (125 atoms): 2,697 to 4,099 s each on 4 vCPUs (AMD EPYC).", "r²SCAN relaxation of the glass in the DFT code, 6 runs (125 atoms): 99 to 333 s each on 16 vCPUs (AMD EPYC, Intel Xeon).", "levels of the glass in the DFT code, once with HSE06 and twice with dielectric-dependent PBE0, 6 runs (125 atoms): 133 to 356 s each on 16 vCPUs (AMD EPYC, Intel Xeon).", "melt and quench of the insulator on the channel with PET-MAD, 10 runs (307 atoms): 721 to 2,432 s each on 16 vCPUs (AMD EPYC, Intel Xeon).", "r²SCAN relaxation of the stack in the DFT code, 10 runs (397 atoms): 259 to 775 s each on 16 vCPUs (AMD EPYC, Intel Xeon)."]}